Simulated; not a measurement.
{"formula": "Y2MgHfO6", "space_group": "P2_1/c", "property": "surface energy and band edges", "of": {"face": "(1 1 1)", "termination": "O, with 2 O at 0.15 Å, O at 0.31 Å and O at 0.51 Å beneath it as cut"}, "method": {"name": "r²SCAN on a slab, with HSE06 for the band edges that are marked so", "program": "dft", "known_error": "In our tests on ten faces, ionisation energies were on average 0.4 eV off in HSE06 and 0.8 in r²SCAN, and up to 1.1 and 1.7 too low (MgO), and seven faces' affinities 0.3 and 0.4 eV off on average, and up to 0.9 and 1.2; the surface energy is untested."}, "notes": ["The band edges are the crystal's own, and leave out the face's states in the gap.", "The cut breaks 13.9 Y–O (2.27 to 2.93 Å), 4.6 Hf–O (2.06 to 2.08 Å) and 4.6 Mg–O (2.15 Å) bonds per nm², for the two new faces together.", "The slab is bare and stoichiometric. A learned potential (PET-OMat) chose its cut and starting positions, from which r²SCAN relaxed it, with its middle held. A reconstruction may have been missed.", "The values leave out spin–orbit coupling.", "The remaining notes are on the crystal's structure and ground state.", "The gap in r²SCAN is typically 20 to 30% too narrow, by our tests."], "values": {"surface_energy_J_per_m2": 1.42, "ionisation_energy_eV": 7.02, "electron_affinity_eV": 1.69, "ionisation_energy_hse06_eV": 7.72, "electron_affinity_hse06_eV": 1.31, "gap_at_face_eV": 4.37, "filled_surface_states_above_valence_top_eV": 0.56, "empty_surface_states_below_conduction_bottom_eV": 0.39, "tensile_surface_stress_averaged_over_directions_N_per_m": 0.9, "outer_atoms_move_out_from_slab_middle_A": {"O": -0.07}}, "structure": {"cell": {"a": 5.397, "b": 5.677, "c": 9.487, "beta": 123.67}, "sites": [["Y", "4e", 0.225, 0.0629, 0.7466], ["Mg", "2a", 0, 0, 0], ["Hf", "2d", 0.5, 0, 0.5], ["O", "4e", 0.1295, 0.1941, 0.4373], ["O", "4e", 0.2372, 0.6985, 0.4295], ["O", "4e", 0.3808, 0.0547, 0.2526]], "relaxed_in": "r²SCAN", "starting_structure": "a guess, made by putting other elements into a known structure and scaling its cell", "slab": {"atoms": 120, "thickness_A": 16.8, "surface_cell": {"a": 7.83, "b": 11.06, "gamma": 92.5}}}, "ground_state": {"method": "r²SCAN", "program": "dft", "energy_above_hull_meV_per_atom": 37, "magnetic_order": "none"}, "run_times": {"this_property": ["The learned potential PET-OMat, first guess at the structure, which DFT may not use (20 atoms): 14 s on 4 vCPUs (Intel Xeon).", "The learned potential PET-OMat, screening and relaxations of candidate slabs, 3 runs (at most 128 atoms): from 90 s (1 face) to 11 min (16 faces) on 16 vCPUs, summing to 14 min.", "r²SCAN relaxation in a fixed cell, 8 runs (cell with vacuum): from 18 s (40 atoms, 9 k-points, 6 steps) to 4.6 min (120 atoms, 6 k-points, 7 steps) on 16 vCPUs, summing to 8.5 min.", "r²SCAN single point, 9 runs (cell with vacuum): from 15 s (40 atoms, 12 k-points) to 48 s (120 atoms, 6 k-points) on 16 vCPUs, summing to 3.9 min.", "r²SCAN single point, 6 runs: from 27 s (20 atoms, 60 k-points) to 52 s (40 atoms, 6 k-points, cell with vacuum) on 4 vCPUs (Intel Xeon), summing to 4.0 min.", "r²SCAN single point with band energies, 4 runs (cell with vacuum): from 42 s (60 atoms, 12 k-points, bands at 22 k-points) to 4.8 min (60 atoms, 12 k-points, bands at 29 k-points) on 16 vCPUs, summing to 11 min.", "r²SCAN single point with band energies, 2 runs (20 atoms, bands at 1 k-point): 18 s (24 k-points) and 19 s (36 k-points) on 4 vCPUs (Intel Xeon).", "HSE06 single point with band energies (20 atoms, 24 k-points, bands at 2 k-points): 13 s on 16 vCPUs (AMD EPYC).", "HSE06 single point, 4 runs (cell with vacuum): from 55 s to 2.8 min (both of those: 40 atoms, 6 k-points) on 16 vCPUs, summing to 6.8 min.", "Together these used 12 vCPU-hours.", "These runs were for 4 cuts of its faces together."]}}